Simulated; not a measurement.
{"formula": "PbPdIrO6", "space_group": "P-31c", "property": "magnetocrystalline anisotropy and orbital moments", "method": {"name": "r²SCAN with spin–orbit coupling, in the projected form, by second variation", "program": "dft", "known_error": "Our tests hardly cover such a crystal, and so don't give its error. r²SCAN has no unique form for spins that can tilt. On 60 random magnets with small cells, in the DFT code but with older PAW data and coarser k-meshes, the spin–orbit part in its multicollinear form, which we trust less, differed from the projected form's by a median of 21%, and had the other sign for 6. In the projected form, second variation came within 10% of self-consistent runs for 56 of the 58 of those that had both."}, "notes": ["With so heavy an element, second variation can be a third off a self-consistent result.", "With 4d and 5d ions we have set three insulators against measurements, whose sizes are uncertain by a factor of two or three. For SrRu₂O₆ and NaOsO₃ r²SCAN gave the measured easy axis, but a smaller size, by up to about five times, or fifteen with canting left out. For (NH₄)₂ReF₆, with rubidium standing in for its ammonium, it gave about twice the size that a powder's susceptibility suggests, and the other sign.", "The anisotropy is for 0 K, and includes the dipolar energy. We haven't tested the orbital moments against measurements.", "The remaining notes are on the crystal's structure and ground state.", "With spin–orbit coupling a gap in r²SCAN is usually too narrow, so it needn't be nearer the real one than the gap without.", "The magnetic orders were compared without spin–orbit coupling, which is strong on Ir, and can change which is lowest.", "r²SCAN can choose the wrong magnetic order, or give one to a crystal that really has none."], "caution": "The crystal's structure or ground state is in some doubt; see the notes after the results.", "structure": {"cell": {"a": 5.23, "c": 10.243}, "sites": [["Pb", "2b", 0, 0, 0], ["Pd", "2c", "1/3", "2/3", 0.25], ["Ir", "2d", "2/3", "1/3", 0.25], ["O", "12i", 0.0085, 0.3757, 0.6459]], "relaxed_in": "r²SCAN", "starting_structure": "a calculated one from the Alexandria database"}, "values": {"anisotropy_constant_MJ_per_m3": 25.9, "anisotropy_energy_meV_per_magnetic_atom": 20, "easy_axis": "c", "direction_is_clear_of_the_known_error": null, "orbital_moments_μB": {"spins along c": {"Pd": 0.004, "Ir": -0.011, "O": 0.014}, "spins along [1 −1 0]": {"Pd": 0.005, "Ir": 0.044, "O": 0.011}}}, "ground_state": {"method": "r²SCAN", "program": "dft", "energy_above_hull_meV_per_atom": 51, "magnetic_order": "antiferromagnetic"}, "notes_on_the_results": {"notes": ["In the calculated order, spins are parallel out to 5.23 Å, and opposed in all of the Ir–Ir pairs at 5.95 Å and in all at 7.92 Å. The real crystal's pattern can be another.", "These values may be far off, even in sign, since it is an insulator whose Ir has a d orbital of the minority spin that is 61% full.", "Spin–orbit coupling is added to the collinear state by second variation. In r²SCAN the spin moments within atomic spheres are Pd ±0.05, Ir ±0.93, O ±0.17 μB. Without spin–orbit coupling, and on a rough k-mesh, the gap is about 0.1 eV.", "The easy axis comes out as c. Spins at right angles to it, along [1 −1 0], cost 19.64 meV per magnetic atom more, so K = 25.93 MJ/m³, to within about 0.43 from the k-points and their smearing.", "In meV per magnetic atom, the energy along [1 −1 0] less that along c is made of +19.66 from spin–orbit coupling in second variation and −0.02 from the dipolar fields between the atoms (without a sample's shape). Half the change in each element's spin–orbit energy is Pb −0.25, Pd +1.33, Ir +17.40, O +0.28. That splits what two elements cause together equally between them, and would add up to the first part if second order were exact.", "Orbital moments are means over a site's atoms, projected on orthogonalised (Löwdin) atomic orbitals, in second variation, and positive where parallel to the atom's spin.", "The dipolar part is summed over the spin density of the run without spin–orbit coupling. It leaves out each atom's field on itself, taking an atom to be all the points that lie nearest to it.", "In its projected form, r²SCAN sees the spin density only along the direction that is being tested, so a tilt of the spins away from that direction has no exchange field.", "The finest k-mesh has 600 points, with a smearing of 0.05 eV. The directions are compared by their free energies at that smearing. The PAW data and the cutoff, of 627 eV, are the defaults of the DFT code.", "The remaining notes are on the crystal's structure and ground state.", "Without a U, the gap in r²SCAN of a compound with moments on an open d shell can be several times too narrow."]}, "run_times": {"this_property": ["r²SCAN single point (18 atoms, 75 k-points, spin-polarised): 37 s on 4 vCPUs (Intel Xeon).", "NumPy and SciPy, dipolar sum over the spin density: 19 s on 4 vCPUs (Intel Xeon).", "r²SCAN single point with force-theorem magnetic anisotropy, continued from the converged state (18 atoms, 75 k-points, 600-point k-mesh for the non-self-consistent bands, spin-polarised): 4.8 min on 4 vCPUs (Intel Xeon).", "Together these used 23 vCPU-minutes."]}}